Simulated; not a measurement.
{"what": "Modifying a surface, as before an etch: O replaced by S, on bare tetragonal SrTiO₃(001), SrO-ended", "coverage": "6 exchanges in the cell, which is 5.0 per nm², or 3/2 for each (1×1) cell of the unreconstructed face (a tetragonal cell, with twice the cubic one's area)", "series": "The coverage changes, through 1, 3, 6, 9, 12 and 18 in the cell.", "method": "Plane-wave PAW DFT in our DFT code, with a smooth cutoff centred on 570 eV, a Γ-centred 2×2 mesh, a dipole correction, and Gaussian smearing of 0.02 eV, extrapolated to zero. Slabs and gases were relaxed in r²SCAN+rVV10. RPBE, rev-vdW-DF2 and HSE06 are single points on the r²SCAN+rVV10 structures and lattice, and of those only rev-vdW-DF2 has dispersion. The cell keeps the untreated lattice, so a modified layer can be strained. Energies have no zero-point, thermal or spin–orbit terms, and none is a barrier. Each slab's energy had a search for lower electronic states, spin-polarised ones included (a lighter one in HSE06). Each gas is the lowest of a few shapes, in each functional's own lowest spin, which needn't be the measured ground state.", "starting_surface": "Sr₂₄Ti₁₆O₅₆, over 121.1 Å². The slab was cut from the bulk crystal, with 5 planes, of which the lowest 2 are held. Its back is bare and relaxed. This slab is the plain cut of the crystal's low-temperature form, and leaves out any reconstruction of the real face.", "search": "Basin hopping with short anneals, on the learned potentials PET-MAD-XS and PET-MAD-S (1.6), which have no spin, tried 9,287 structures, with the added atoms on the surface, in its bonds and beneath it. The surface's own atoms could move, but none was added or lost beyond the exchange, which fixes only the net composition. A structure didn't count if a molecule had come off, if two like added atoms had bonded, if one lay among the held atoms, or if it stood over 6 Å above the starting top. DFT calculated 4 of them and relaxed 4, with PET-MAD-S choosing the optimiser's steps. The lowest in this cell needn't be the real surface's form, nor one that it can reach.", "known_errors": "This surface's values haven't been checked against measurements. On elemental metals, r²SCAN+rVV10 overbound 14 measured adatoms by a mean 12% of their bonds (0.41 eV), and RPBE erred by 5%. Against nine measured enthalpies of reactions among main-group gases, the bare electronic energies were off by a mean 2% (0.16 eV) in r²SCAN+rVV10, 8% in RPBE, 5% in rev-vdW-DF2 and 2% in HSE06. Against four of tungsten's fluorides, which also lack spin–orbit coupling, r²SCAN+rVV10 overbound by a mean 7% (0.9 eV). Removal energies haven't been checked against measurements, and aren't etch rates. They can jump by several eV between coverages, with how well the hole heals. Of about 1,600 whose remaining atoms another calculation also reached, a fifth were over 10% lower with the rest in its lowest known form. RPBE's removal energies can be far below the others'. In one test each on Si, TiN and HfO₂, relaxing the slabs in RPBE at its own volume raised them by 1, 5 and 19% (up to 0.65 eV), which closed under a fifth of that difference. A second search, twice as hard and from another seed, ended over 0.05 eV a cell above or below the first in 3 of 78 plain overlayers, and in 33 of 76 rebuilt layers. Those 33 differed by a median 3% of the mean reaction energy (0.04 eV), and four by over 10%. On the same structures and one k-point, VASP differed from our DFT code by a mean 0.7% in both 173 reaction energies (0.01 eV) and 100 removal energies (0.03 eV).", "lowest_structure_in_r²SCAN+rVV10": "The added atoms lie on the surface, and break none of its back bonds.", "reaction_energies_eV (negative is downhill)": [{"reaction": "O(surface) + H₂S(g) → S(surface) + H₂O(g)", "mean_from_the_starting_surface": {"r²SCAN+rVV10": -0.75, "RPBE": -0.59, "rev-vdW-DF2": -0.66, "HSE06": -0.82}, "methods_on_its_sign": "they agree", "mean_from_3_to_6_in_the_cell": {"r²SCAN+rVV10": -0.38, "RPBE": -0.15, "rev-vdW-DF2": -0.32, "HSE06": -0.42}}, {"reaction": "O(surface) + 1/2 S₂(g) → S(surface) + 1/2 O₂(g)", "mean_from_the_starting_surface": {"r²SCAN+rVV10": 0.92, "RPBE": 1.0, "rev-vdW-DF2": 1.0, "HSE06": 0.85}, "methods_on_its_sign": "they agree"}], "the_modified_layer": {"about": "All in r²SCAN+rVV10, as means over each group. For the surface's own atoms, two numbers are the values before and after the modification. Bonds are judged by distance. A back bond joins two of the starting surface's atoms, other than H and terminal groups, and counts as broken once it's 25% longer or another atom has gone into it. ICOHP (more negative for a stronger covalent bond, and not a bond energy) and the bond order ICOBI come from our DFT code's own, still provisional projection, and compare only between bonds of the same elements. Bader's charges are left out where their basins are in doubt. Löwdin's depend on the projection, and show only trends.", "added_atoms": [{"atoms": "6 S, bonded to 4 Sr and 1 Ti", "height_over_those_Å": 1.05, "Bader_charge_e": -1.36, "Löwdin_charge_e": -1.14, "S–Ti": {"length_Å": 2.607, "range_Å": [2.48, 2.67], "ICOHP_eV": -2.62, "ICOBI": 0.58}, "S–Sr": {"length_Å": 2.859, "range_Å": [2.84, 2.89], "ICOHP_eV": -1.13, "ICOBI": 0.17}}], "lowest_and_highest_added_atom_over_the_starting_top_Å": [0.54, 0.67], "mean_distance_to_the_nearest_like_added_atom_Å": {"S": 3.89}, "the_surface's_atoms": [{"atoms": "8 Sr, bonded to 3 S of the added atoms", "rise_Å": 0.15, "Bader_charge_e": [1.61, 1.55], "change_of_Löwdin_charge_e": -0.04, "back_bonds_an_atom": {"before": 6.6, "kept": 5.0, "lost_in_the_exchange": 1.6}, "kept_back_bonds": {"to": "O", "length_Å": [2.65, 2.72], "ICOHP_eV": [-0.6, -0.5], "ICOBI": [0.082, 0.06]}}, {"atoms": "6 Ti, bonded to 1 S of the added atoms", "rise_Å": -0.06, "Bader_charge_e": [2.32, 2.26], "change_of_Löwdin_charge_e": -0.05, "back_bonds_an_atom": {"before": 6.0, "kept": 5.0, "lost_in_the_exchange": 1.0}, "kept_back_bonds": {"to": "O", "length_Å": [1.957, 1.938], "ICOHP_eV": [-4.44, -4.69], "ICOBI": [0.62, 0.688]}}], "broken_back_bonds_in_the_cell": 0}, "levels_eV": {"about": "The edges are the highest filled and lowest empty levels on the mesh, from the vacuum over the top face. The whole slab's are often states of its untreated back, so the upper half's take only levels with a third or more of their weight above about the starting slab's middle, and can jump by 1 eV or more as a level crosses that share. They are a thin slab's, which may be surface states, and aren't the bulk's ionisation energy or electron affinity.", "edges": {"r²SCAN+rVV10": {"before": {"whole_slab": [-4.13, -1.73], "upper_half": [-4.13, -1.73]}, "after": {"whole_slab": [-5.86, -4.5], "upper_half": [-5.86, -4.26]}}, "HSE06": {"before": {"whole_slab": [-4.77, -1.25], "upper_half": [-4.77, -1.25]}, "after": {"whole_slab": [-6.25, -4.05], "upper_half": [-6.25, -3.82]}}}, "rise_of_the_vacuum_level_over_the_held_atoms'_potential": {"r²SCAN+rVV10": 2.8, "RPBE": 2.69, "rev-vdW-DF2": 2.6, "HSE06": 2.85}}, "other_structures": {"others_that_r²SCAN+rVV10_relaxed_to_within_0.01_to_0.2_eV_a_cell": 2, "some_with_other_sites_or_bonds (which needn't be the next lowest)": [{"r²SCAN+rVV10_energy_above_this_one_eV_a_cell": 1.92, "added_atoms": "5 S bonded to 4 Sr and 1 Ti; 1 S bonded to 4 Sr and 2 Ti, with at least one of those over 0.6 Å above it. Broken bonds of the surface's own: 0."}]}, "structure": {"about": "Relaxed in r²SCAN+rVV10, in Cartesian Å, and without its 40 deepest atoms.", "cell": [[11.005, 0.0, 0.0], [0.0, 11.005, 0.0], [0.0, 0.0, 27.0]], "added": ["S 2.75 8.25 10.50", "S 8.25 2.75 10.50", "S 2.75 2.75 10.50", "S 8.25 8.25 10.50", "S 11.00 11.00 10.37", "S 5.50 5.50 10.37"], "others": ["Sr 5.50 2.67 9.79", "Sr 0.00 8.17 9.79", "Sr 2.83 0.00 9.79", "Sr 2.67 5.50 9.79", "Sr 8.17 11.00 9.79", "Sr 8.33 5.50 9.79", "Sr 11.00 2.83 9.79", "Sr 5.50 8.34 9.79", "O 11.00 5.50 9.78", "O 5.50 0.00 9.78", "Ti 0.00 5.50 7.95", "Ti 5.50 0.00 7.95", "Ti 5.50 5.50 7.89", "Ti 0.00 11.00 7.89", "O 1.42 1.34 7.89", "O 6.93 6.84 7.89", "O 1.33 9.58 7.88", "O 6.84 4.08 7.88", "O 9.67 1.43 7.88", "O 4.16 6.93 7.88", "O 4.07 4.17 7.88", "O 9.58 9.67 7.88", "O 1.43 6.85 7.87", "O 6.93 1.35 7.87", "O 1.34 4.07 7.87", "O 6.85 9.58 7.87", "O 4.15 1.43 7.87", "O 9.66 6.93 7.87", "O 4.07 9.66 7.87", "O 9.57 4.16 7.87", "Ti 8.25 8.25 7.83", "Ti 2.75 2.75 7.83", "Ti 2.75 8.25 7.83", "Ti 8.25 2.75 7.83", "Sr 11.00 8.24 5.96", "Sr 5.50 2.73 5.96", "Sr 5.50 8.27 5.96", "Sr 8.24 11.00 5.96", "Sr 8.27 5.50 5.96", "Sr 2.73 5.50 5.96", "Sr 11.00 2.77 5.96", "Sr 2.77 0.00 5.96", "O 0.00 0.00 5.93", "O 5.50 5.50 5.93", "O 2.75 8.25 5.93", "O 8.25 2.75 5.93", "O 2.75 2.75 5.93", "O 8.25 8.25 5.93", "O 0.00 5.50 5.90", "O 5.50 0.00 5.90"]}, "beyond_DFT": {"method": "The RPA is exact exchange and the random-phase approximation's correlation on PBEsol's orbitals, in our DFT code, as single points without spin on the r²SCAN+rVV10 structures, and rSE adds renormalised single excitations. The slabs have one shifted k-point, or 2×2 where that needed a large correction, and 10 Å or more of vacuum, and the response a cutoff of 200 eV, with our DFT code's own corrections for the mesh and that cutoff. A 2×2 mesh moved three such energies by at most 2%, and six with large corrections by 1 to 22% (about 0.02 eV at most). 400 eV moved three on Si(100) by about 1%. These values haven't been checked against measurements.", "k_mesh": "1×1", "reaction": "O(surface) + H₂S(g) → S(surface) + H₂O(g)", "mean_from_the_starting_surface_eV": {"RPA": -0.76, "RPA+rSE": -0.61}, "doubts": ["rSE may overbind on a metal with an empty d shell: against 13 measured adsorptions on TiO₂ it did so by a mean 29% (0.23 eV), where the plain RPA erred by 8%."]}, "run_times": ["r²SCAN+rVV10 relaxation of the starting surface in our DFT code, with other functionals' single points (96 atoms): 449 s on 16 vCPUs (AMD EPYC).", "r²SCAN+rVV10 relaxations of a gas in our DFT code, with other functionals' single points, 4 runs (2 to 3 atoms): 143 to 800 s each on 8 vCPUs (AMD EPYC).", "relaxations with the treatment undone, on the learned potential PET-MAD-S (1.6): 157 s on 16 vCPUs (Intel Xeon 6975P-C).", "HSE06 single points in our DFT code, from r²SCAN+rVV10's states (96 atoms): 1,074 s on 32 vCPUs (Intel Xeon).", "basin hopping on the learned potentials PET-MAD-XS and PET-MAD-S (1.6), 2 runs (96 atoms): 1,207 to 1,410 s each on 16 vCPUs (AMD EPYC, Intel Xeon).", "r²SCAN+rVV10 relaxations of a coverage's candidates in our DFT code, with other functionals' single points (96 atoms): 770 s on 16 vCPUs (AMD EPYC).", "HSE06 single points in our DFT code, from r²SCAN+rVV10's states (96 atoms): 52 s on one H100.", "the RPA on PBEsol's orbitals, in our DFT code, 4 runs (3 to 96 atoms): 13 to 48 s each on one H100."]}